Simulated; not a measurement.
{"formula": "TmSb", "space_group": "Pm-3m", "property": "orbital make-up of the electronic states", "method": {"name": "r²SCAN+rVV10, with Löwdin's projections of the states", "program": "our DFT code", "known_error": "In our tests on 61 crystals, our DFT code and VASP agreed within 0.05 eV on a centre and 1 point on a share nine times in ten, but another choice of orbitals often changes a share by 10 to 60% of itself, and typically moves a centre by 0.1 eV, or by 0.3 for an early metal's d and 0.7 for a metal's p."}, "notes": ["Our DFT code projects the states on free atoms' orbitals, made orthogonal by Löwdin's method, and our own script averages over energy, so counts and shares are approximate.", "A shell's centre is the mean energy of the middle 80% of its filled states, over all its element's atoms, and its marks are the means around their 10% and 90% points. Its count includes its share of the bonds, so a formally empty shell has one too.", "Energies are from the Fermi level, and states are counted down to −17 eV. A shell may have gaps between its marks, so its centre is a mean and needn't be a level. Weight in a distant band can pull a mark far out, and the centre too.", "Densities of states are of both spins, and are converged to about 5%, except beside narrow peaks and in dips. Those at the Fermi level are averaged over about 0.1 eV, so beside a steep edge they take in its tail.", "The rest of the states lies in shells that aren't named, such as most elements' outer s, or in no orbital, as between the atoms. Most metals' empty p shells aren't projected on, so their neighbours' counts and shares take in part of that weight.", "The d shell of Tm is wide enough to take in part of the neighbours' states, so its weight in the filled states and at the Fermi level can be too high.", "These states are calculated without spin–orbit coupling, which would split Sb 5p.", "The remaining notes are on the crystal's structure and ground state.", "Tm is calculated as trivalent, with its 4f electrons held in the core, so their moment and levels are left out. Its PAW file is pslibrary's, regenerated with an added f projector that was set by agreement with VASP.", "The ground state's values with spin–orbit coupling are our DFT code's without it, plus the changes that VASP finds in r²SCAN, since our DFT code can't add it with our PAW files that hold 4f electrons in the core."], "structure": {"cell": {"a": 3.726}, "sites": [["Tm", "1a", 0, 0, 0], ["Sb", "1b", 0.5, 0.5, 0.5]], "relaxed_in": "r²SCAN+rVV10", "starting_structure": "a calculated one from the Open Quantum Materials Database"}, "values": {"filled_shells": {"Tm 5d": {"electrons_per_atom": 2.0, "centre_eV": null, "lower_mark_eV": null, "upper_mark_eV": -0.4}, "Sb 5s": {"electrons_per_atom": 1.6, "centre_eV": -9.49, "lower_mark_eV": -10.6, "upper_mark_eV": -5.4}, "Sb 5p": {"electrons_per_atom": 3.7, "centre_eV": -2.78, "lower_mark_eV": -4.8, "upper_mark_eV": -0.6}}, "states_at_the_fermi_level_per_eV_per_atom": 0.45, "mean_states_per_eV_per_atom_in_ranges_from_the_fermi_level": {"−1.5 to 0 eV": 0.64, "−0.3 to 0 eV": 0.53, "0 to 0.3 eV": null, "0 to 1.5 eV": 0.68}, "shares_at_the_fermi_level_percent": {"Tm 5d": 51, "Sb 5p": 37, "Sb 5s": 1, "the rest": 10}, "states_at_the_fermi_level_per_eV_per_atom_of_its_element": {"Tm 5d": 0.47, "Sb 5s": 0.011, "Sb 5p": 0.34}}, "ground_state": {"method": "r²SCAN+rVV10", "program": "our DFT code", "energy_above_hull_meV_per_atom": 444, "magnetic_order_without_4f_moments": "none"}, "notes_on_the_results": {"notes": ["Part of Tm 5d lies far down, among the s bands, which pull its lower mark down to −8.6 eV, and can pull its centre too, which comes out at −2.86 eV, so neither is given as a value.", "No value is given for the mean density of states from 0 to 0.3 eV, since the k-mesh may be too coarse for it.", "Within 1.5 eV of the Fermi level the density of states, per eV and atom and averaged over about 0.1 eV, is highest (1.36) at +0.45 eV. It stays above half of that from +0.23 to +0.88 eV. Within 1.5 eV of the Fermi level it is lowest (0.24) at +1.40 eV.", "The remaining notes are on the crystal's structure and ground state.", "The crystal lies 444 meV per atom above another structure of this formula, a measured one (COD 9008752) in space group Fm-3m.", "In r²SCAN+rVV10 the crystal came out without moments, but a metal with much Tm can have a lower state with weak 5d moments, as the element has. Its formation energy, and any height above the hull, would then be slightly too high."]}, "run_times": {"this_property": ["Our DFT code, r²SCAN+rVV10 single point with density of states (2 atoms, 10×10×10 k-mesh, 18×18×18 k-mesh for the density of states): 17 s on 4 vCPUs (Intel Xeon)."]}}